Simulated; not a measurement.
{"formula": "Na2Nb2SeS3", "space_group": "P3m1", "property": "relaxed structure and formation energy", "method": {"name": "r²SCAN", "program": "dft", "known_error": "On compounds other than oxides and halides in our tests, it missed measured formation enthalpies by 0.06 eV per atom and volumes by 1.6% on average. Its competing phases and elements may have used any of our builds. Put on one zero, their energies agreed within 0.13 meV per atom in nine of ten, but about one magnetic run in fifty ended in another state."}, "notes": ["A learned potential took the relaxation's first steps, and DFT finished it. No distortion of lower symmetry was looked for, except any that an order of spins or orbitals brings, so the crystal may be unstable against one.", "The hull is built from a list of measured and predicted phases of these elements, in the same method. Most of those were relaxed by a learned potential and then loosely by DFT, which in a few left the potential's cell as it was.", "In our tests the cohesive energies of 22 transition metals missed by 0.4 eV per atom on average, and a compound carries its elements' errors in proportion.", "A label such as Na1 counts that element's sites, in the structure's order.", "The formation energy is relative to bcc Na, bcc Nb, trigonal Se and orthorhombic S₈.", "Our list of phases has no other structure of this formula, so none was compared."], "values": {"formation_energy_eV_per_atom": -1.367, "energy_above_hull_meV_per_atom": 7, "cohesive_energy_eV_per_atom": 4.67, "band_gap_eV": 0.75, "gap_is_direct": false, "least_direct_gap_eV": 1.16, "density_g_per_cm3": 4.57, "volume_Å3_per_atom": 18.49, "magnetic_order": "none", "dimensions_of_bonding": 3, "is_polar": true, "nearest_neighbours_Å": {"Nb–S": 2.52, "Nb–Se": 2.61, "Na–S": 2.8}, "neighbours": {"Na1": "3 S at 2.80 Å and 3 Se at 2.91 Å", "Na2": "6 S (3 at 2.80 and 3 at 2.82 Å) [NaS₆ octahedron, angles 76 to 104°]", "Nb1": "6 S at 2.52 Å and 6 Nb at 3.45 Å [NbS₆ trigonal prism]", "Nb2": "3 S at 2.52 Å, 3 Se at 2.61 Å and 6 Nb at 3.45 Å [NbS₃Se₃ trigonal prism]", "Se": "3 Nb at 2.61 Å and 3 Na at 2.91 Å", "S1, S2 and S3": "3 Nb at 2.52 Å and 3 Na at 2.80 to 2.82 Å"}, "shortest_distances_of_other_pairs_Å": {"Na–Na": 3.45, "Na–Nb": 3.5}, "lowest_mixture_of_other_formulas": [{"formula": "NaNbS2", "space_group": "P6_3/mmc", "share_of_atoms": 0.75, "formation_energy_eV_per_atom": -1.433, "structure_is_from": "the Materials Project"}, {"formula": "NaNbSe2", "space_group": "P6_3/mmc", "share_of_atoms": 0.25, "formation_energy_eV_per_atom": -1.195, "structure_is_from": "the Materials Project"}], "energy_above_that_mixture_meV_per_atom": 7}, "structure": {"cell": {"a": 3.452, "c": 14.336}, "sites": [["Na", "1a", 0, 0, 0], ["Na", "1a", 0, 0, 0.491], ["Nb", "1a", 0, 0, 0.2446], ["Nb", "1a", 0, 0, 0.7349], ["Se", "1b", "1/3", "2/3", 0.8522], ["S", "1b", "1/3", "2/3", 0.6279], ["S", "1c", "2/3", "1/3", 0.1369], ["S", "1c", "2/3", "1/3", 0.3522]], "relaxed_in": "r²SCAN", "before_relaxation": {"source": "a calculated one from the Open Quantum Materials Database", "space_group": "P3m1", "cell": {"a": 3.453, "c": 14.431}, "sites": [["Na", "1a", 0, 0, 0], ["Na", "1a", 0, 0, 0.4909], ["Nb", "1a", 0, 0, 0.2427], ["Nb", "1a", 0, 0, 0.7357], ["Se", "1b", "1/3", "2/3", 0.8532], ["S", "1b", "1/3", "2/3", 0.6288], ["S", "1c", "2/3", "1/3", 0.1351], ["S", "1c", "2/3", "1/3", 0.3504]]}}, "notes_on_the_results": {"notes": ["Through its 3 Se and 3 S, Na1 shares faces with 2 Nb, edges with 6 Na, and corners with 12 Nb. Through its 6 S, Na2 shares faces with 2 Nb, edges with 6 Na, and corners with 12 Nb. Through its 6 S, Nb1 shares faces with 2 Na, edges with 6 Nb, and corners with 12 Na. Through its 3 Se and 3 S, Nb2 shares faces with 2 Na, edges with 6 Nb, and corners with 12 Na.", "No moments survive from a start with parallel spins.", "The band gap is indirect, from Γ to a point near k = (0.15, 0.15, 0). The least direct gap lies at H. Here k is in the reciprocal axes of the conventional cell.", "At its size, the gap in r²SCAN is typically 20 to 40% too narrow, by our tests, and can be under half the real one."]}, "run_times": {"relaxation_and_ground_state": ["The learned potential PET-MAD, first guess at the structure, which DFT may not use (8 atoms): 15 s on 4 vCPUs (Intel Xeon).", "r²SCAN single point, 2 runs (8 atoms): 8 s (288 k-points) and 17 s (98 k-points, spin-polarised) on 4 vCPUs.", "r²SCAN relaxation (8 atoms, 162 k-points, 6 steps): 11 s on 4 vCPUs (AMD EPYC).", "r²SCAN single point with band energies, 2 runs (8 atoms, 225 k-points): 8 s (bands at 21 k-points) and 17 s (bands at 116 k-points) on 4 vCPUs (AMD EPYC).", "Together these used 5.1 vCPU-minutes."]}}